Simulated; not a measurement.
{"formula": "ZnBeGe2N4", "space_group": "I-4", "property": "point defect", "of": {"defect": "Sb on Ge's site", "site": ["Ge", "2d", 0, 0.5, 0.75]}, "method": {"name": "HSE06 supercell at one k-point, with the atoms held where r²SCAN left them after a search in PBEsol, and corrected for its size", "program": "VASP 6.6.1, with our DFT code for the band gap and the permittivities, and pydefect 0.10.1 for the correction"}, "notes": ["Charges from +1 to −1 were calculated, in a supercell of 80 atoms whose images lie 9.7 Å apart. There, at one mean-value k-point, away from Γ, VASP relaxed eleven defect structures with PBEsol, and then, with r²SCAN, the best at each charge that the defect held. A relaxation stops, often at its first step in the second functional, once it is predicted to gain under 4 meV more in the first or 8 meV in the second, and that gain is counted. One that runs out of steps may have up to 50 meV left. The size correction (after Kumagai and Oba) uses a static permittivity of 9.7 to 9.8 by axis. Of two sites it is on the one that is lowest at a charge of +1, by 0.17 eV in PBEsol. Its other charges were started only there, and on another site its levels may differ.", "Only the nearest neighbours are listed, so longer bonds may be left out.", "The remaining notes are on the crystal's structure and ground state.", "The gap in r²SCAN is typically 20 to 30% too narrow, by our tests."], "caution": "Some of these results are doubtful; see the notes after them.", "values": {"host_band_gap_eV": 3.83, "stable_charges": null, "transition_levels": [{"charges": "+1/-1", "above_valence_band_eV": null, "below_conduction_band_eV": null}]}, "structure": {"cell": {"a": 4.352, "c": 8.648}, "sites": [["Zn", "2a", 0, 0, 0], ["Be", "2c", 0, 0.5, 0.25], ["Ge", "2b", 0, 0, 0.5], ["Ge", "2d", 0, 0.5, 0.75], ["N", "8g", 0.2286, 0.2429, 0.3658]], "relaxed_in": "r²SCAN", "starting_structure": "a calculated one from the Open Quantum Materials Database"}, "ground_state": {"method": "r²SCAN", "program": "our DFT code", "energy_above_hull_meV_per_atom": 38, "magnetic_order": "none"}, "notes_on_the_results": {"notes": ["VASP then ran HSE06 on two of the defect's structures and on the perfect cell, with the atoms held. Those are the states that were stable in r²SCAN or might become so, and the hybrid hasn't tested any other charge. The valence-band top is the perfect cell's highest level, moved by r²SCAN's step from its k-point to the true top, and the gap of 3.8 eV is HSE06's by our DFT code.", "As the Fermi level rises through the gap, the defect's charge seems to go from +1 to −1. (+1/−1) isn't settled: at a charge of 0, the search for a trapped electron found only one that has at most a quarter of its orbital on any one atom, and whose depth this method can't give. Such a carrier can still be a small polaron that one atom shares with its neighbours. By r²SCAN or r²SCAN+rVV10, with the self-interaction taken out, most that we examined had over two thirds of their orbital on seven atoms. Whatever that state's energy, the charges +1 and −1 cross 3.44 eV above the valence-band top and 0.39 eV below the conduction-band bottom, so the donor level is at least that deep. The charge of −1 may not be stable at all, since the state at a charge of 0 may lie lower.", "Counting from the valence-band top, the study from r²SCAN's energies, in the same gap, has (+1/−1) unsettled at 3.37 eV. Not all of that study's levels are settled.", "At a charge of +1, it has 4 N at 1.99 Å, where Ge had 4 N at 1.87 Å. At a charge of −1, it has 4 N at 2.11 to 2.24 Å, where Ge had 4 N at 1.87 Å.", "HSE06 often makes so wide a gap too narrow, by a few tenths of an eV or, in the widest, by over 2 eV, so levels may lie further from one edge or both than is given, and one just inside the true gap may be missed."], "on_the_method": {"known_error": "Twenty donors' levels were 0.13 eV from measured ones on average, but the eight deeper than 0.1 eV were 0.3 off and the worst 1.2."}}, "run_times": {"this_property": ["Our DFT code, r²SCAN single point (8 atoms, 128 k-points): 4 s on 4 vCPUs (AMD EPYC 9R45).", "Our DFT code, HSE06 single point (8 atoms, 128 k-points): 15 s on 16 vCPUs (AMD EPYC).", "Our DFT code, r²SCAN single point with band energies (8 atoms, 245 k-points, bands at 4 k-points): 8 s on 4 vCPUs (AMD EPYC).", "Our DFT code, r²SCAN DFPT Γ-point phonons, permittivity and Born charges with their ground state (8 atoms, 6×6×6 k-mesh, further k-points of its own for the field's response): 18 s on 16 vCPUs (AMD EPYC).", "pydefect, finite-size charge corrections, 17 runs: 2 to 4 s each on 4 vCPUs (AMD EPYC), summing to 41 s.", "Its runs, timed or not, include those on the perfect crystal, and the semilocal search for the defect's structures."]}}